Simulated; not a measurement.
{"material": "amorphous Sc₀.₉Si₀.₁O₁.₅₅ on 4H-SiC", "family": "amorphous insulators on GaN and silicon carbide", "design": {"channel": "4H-SiC", "host": "Sc", "guest": "Si", "share": 0.1, "nitrogen": 0}, "what": "one periodic stack of amorphous Sc₀.₉Si₀.₁O₁.₅₅ and 4H-SiC(0001), with two interfaces", "formula": "Sc36C120H24O74Si124", "method": "Quenched from the melt with the learned potential PET-MAD, and partly relaxed in r²SCAN with the channel's inner planes held. The barriers use this stack's line-up, HSE06 edges for the channel, and dielectric-dependent PBE0 edges for the vibrating glass. The channel is two mirrored halves, whose backs are capped with hydrogen and face each other across a gap.", "check_against_measurements": {"summary": "Barriers for holes were compared with 18 photoemission values from three groups, mostly of simple oxides on GaN. A change of insulator within one group's values was 0.63 eV off, against 1.03 eV for predicting no change, but among the metal oxides alone it was hardly better than predicting no change. Barriers for electrons failed the same check (1.6 eV off, no better than no change), and oxynitrides, the interface's own dipole and the other properties are unchecked.", "properties": {"barrier for holes": {"bar": "missed, with an error in a change of 0.63 eV, where 0.5 was allowed and predicting no change gives 1.03", "least_change_taken_as_resolved": "0.65 eV"}}, "failed": {"barrier for electrons": "an error in a change of 1.63 eV, against a bar of 0.50 and 1.60 for predicting no change"}}, "known_limit": "Against 12 measured cases on GaN and SiC, ten of this method's conduction edges were within about 0.8 eV, as often high as low. MgO's was about 3 eV too low, and that of an oxide of Al and Ti 1.5 eV too high. So a change in the barrier for electrons between insulators was no better than predicting none.", "caveats": ["By our own rule, a cell is partly crystallised if its cations' strongest Bragg peak is over half a perfect crystal's. Glassy ones have 0.15 to 0.4 of it, and some lie between.", "The hybrid's gaps of these glasses can miss those of real films by about 2 eV either way. Silica's is 9.9 eV against a measured 8.9 (Afanas'ev and Stesmans, 2000), and MgO's barriers on GaN are 2.3 eV for holes and 0.1 for electrons, against a measured 1.2 and 2.8 (Supardan and colleagues, 2019)."], "quench_ps": 13.8, "partly_crystallised": false, "strongest_bragg_peak_of_the_cations": 0.207, "barriers_ev": {"electrons": 1.548, "holes": 1.48}, "r2scan_gap_at_one_k_point_ev": 1.497, "largest_force_left_ev_angstrom": 0.067, "structure_from_learned_potential": {"lattice_angstrom": [[9.228, 5.328, 0.0], [-9.228, 5.328, 0.0], [0.0, 0.0, 45.967]], "sites_fractional": [["Si", 0.0022, 0.505, 0.598], ["Si", 0.1668, 0.8373, 0.5955], ["Si", 0.9975, 0.9991, 0.5959], ["Si", 0.1669, 0.3373, 0.5967], ["Si", 0.3307, 0.6653, 0.5964], ["Si", 0.3341, 0.1716, 0.5951], ["Si", 0.5014, 0.5027, 0.5945], ["Si", 0.6649, 0.8337, 0.5968], ["Si", 0.498, 0.0017, 0.597], ["Si", 0.6668, 0.3377, 0.5968], ["Si", 0.8354, 0.6712, 0.5978], ["Si", 0.8358, 0.1691, 0.597], ["C", 0.1666, 0.6693, 0.5828], ["C", 0.3339, 0.0035, 0.5825], ["C", 0.1649, 0.1686, 0.583], ["C", 0.3332, 0.5008, 0.582], ["C", 0.4983, 0.8345, 0.5835], ["C", 0.5014, 0.336, 0.5818], ["C", 0.669, 0.6698, 0.5826], ["C", 0.8316, 0.0006, 0.5828], ["C", 0.6668, 0.1688, 0.5836], ["C", 0.8347, 0.5035, 0.5839], ["C", 0.9996, 0.8348, 0.5822], ["C", 0.0007, 0.3375, 0.5833], ["Si", 0.1664, 0.6667, 0.5416], ["Si", 0.3336, 0.0005, 0.5414], ["Si", 0.1661, 0.167, 0.5416], ["Si", 0.3329, 0.5, 0.5412], ["Si", 0.4997, 0.8337, 0.5419], ["Si", 0.5005, 0.3337, 0.541], ["Si", 0.6676, 0.6675, 0.5415], ["Si", 0.8327, 0.9999, 0.5416], ["Si", 0.6667, 0.167, 0.542], ["Si", 0.8338, 0.5007, 0.5421], ["Si", 0.9995, 0.8332, 0.5414], ["Si", 0.0, 0.3343, 0.5419], ["C", 0.1667, 0.5, 0.5278], ["C", 0.3333, 0.8333, 0.5278], ["C", 0.1667, 1.0, 0.5278], ["C", 0.3333, 0.3333, 0.5278], ["C", 0.5, 0.6667, 0.5278], ["C", 0.5, 0.1667, 0.5278], ["C", 0.6667, 0.5, 0.5278], ["C", 0.8333, 0.8333, 0.5278], ["C", 0.6667, 1.0, 0.5278], ["C", 0.8333, 0.3333, 0.5278], ["C", 0.0, 0.6667, 0.5278], ["C", 0.0, 0.1667, 0.5278], ["Si", 0.1667, 0.5, 0.4866], ["Si", 0.3333, 0.8333, 0.4866], ["Si", 0.1667, 1.0, 0.4866], ["Si", 0.3333, 0.3333, 0.4866], ["Si", 0.5, 0.6667, 0.4866], ["Si", 0.5, 0.1667, 0.4866], ["Si", 0.6667, 0.5, 0.4866], ["Si", 0.8333, 0.8333, 0.4866], ["Si", 0.6667, 1.0, 0.4866], ["Si", 0.8333, 0.3333, 0.4866], ["Si", 0.0, 0.6667, 0.4866], ["Si", 0.0, 0.1667, 0.4866], ["C", 0.1667, 0.6667, 0.4729], ["C", 0.3333, 0.0, 0.4729], ["C", 0.1667, 0.1667, 0.4729], ["C", 0.3333, 0.5, 0.4729], ["C", 0.5, 0.8333, 0.4729], ["C", 0.5, 0.3333, 0.4729], ["C", 0.6667, 0.6667, 0.4729], ["C", 0.8333, 0.0, 0.4729], ["C", 0.6667, 0.1667, 0.4729], ["C", 0.8333, 0.5, 0.4729], ["C", 0.0, 0.8333, 0.4729], ["C", 0.0, 0.3333, 0.4729], ["Si", 0.1667, 0.6667, 0.4318], ["Si", 0.3333, 0.0, 0.4318], ["Si", 0.1667, 0.1667, 0.4318], ["Si", 0.3333, 0.5, 0.4318], ["Si", 0.5, 0.8333, 0.4318], ["Si", 0.5, 0.3333, 0.4318], ["Si", 0.6667, 0.6667, 0.4318], ["Si", 0.8333, 0.0, 0.4318], ["Si", 0.6667, 0.1667, 0.4318], ["Si", 0.8333, 0.5, 0.4318], ["Si", 0.0, 0.8333, 0.4318], ["Si", 0.0, 0.3333, 0.4318], ["C", 1.0, 0.5, 0.4183], ["C", 0.1667, 0.8333, 0.4183], ["C", 0.0, 0.0, 0.4183], ["C", 0.1667, 0.3333, 0.4183], ["C", 0.3333, 0.6667, 0.4183], ["C", 0.3333, 0.1667, 0.4183], ["C", 0.5, 0.5, 0.4183], ["C", 0.6667, 0.8333, 0.4183], ["C", 0.5, 1.0, 0.4183], ["C", 0.6667, 0.3333, 0.4183], ["C", 0.8333, 0.6667, 0.4183], ["C", 0.8333, 0.1667, 0.4183], ["Si", 1.0, 0.5, 0.3771], ["Si", 0.1667, 0.8333, 0.3771], ["Si", 0.0, 0.0, 0.3771], ["Si", 0.1667, 0.3333, 0.3771], ["Si", 0.3333, 0.6667, 0.3771], ["Si", 0.3333, 0.1667, 0.3771], ["Si", 0.5, 0.5, 0.3771], ["Si", 0.6667, 0.8333, 0.3771], ["Si", 0.5, 1.0, 0.3771], ["Si", 0.6667, 0.3333, 0.3771], ["Si", 0.8333, 0.6667, 0.3771], ["Si", 0.8333, 0.1667, 0.3771], ["C", 0.1667, 0.6667, 0.3634], ["C", 0.3333, 0.0, 0.3634], ["C", 0.1667, 0.1667, 0.3634], ["C", 0.3333, 0.5, 0.3634], ["C", 0.5, 0.8333, 0.3634], ["C", 0.5, 0.3333, 0.3634], ["C", 0.6667, 0.6667, 0.3634], ["C", 0.8333, 0.0, 0.3634], ["C", 0.6667, 0.1667, 0.3634], ["C", 0.8333, 0.5, 0.3634], ["C", 0.0, 0.8333, 0.3634], ["C", 0.0, 0.3333, 0.3634], ["H", 0.1667, 0.6667, 0.3401], ["H", 0.3333, 0.0, 0.3401], ["H", 0.1667, 0.1667, 0.3401], ["H", 0.3333, 0.5, 0.3401], ["H", 0.5, 0.8333, 0.3401], ["H", 0.5, 0.3333, 0.3401], ["H", 0.6667, 0.6667, 0.3401], ["H", 0.8333, 0.0, 0.3401], ["H", 0.6667, 0.1667, 0.3401], ["H", 0.8333, 0.5, 0.3401], ["H", 0.0, 0.8333, 0.3401], ["H", 0.0, 0.3333, 0.3401], ["Si", 0.0036, 0.4995, 0.0003], ["Si", 0.1618, 0.8289, 0.9997], ["Si", 0.0006, 0.0023, 0.9979], ["Si", 0.1685, 0.3314, 0.0011], ["Si", 0.3331, 0.6683, 0.0011], ["Si", 0.3282, 0.1613, 0.9991], ["Si", 0.5015, 0.5131, 0.9968], ["Si", 0.6631, 0.8331, 0.9995], ["Si", 0.4962, 0.9971, 0.0025], ["Si", 0.6662, 0.334, 0.007], ["Si", 0.8353, 0.6668, 0.9975], ["Si", 0.8315, 0.1651, 0.9982], ["C", 0.1663, 0.6663, 0.0143], ["C", 0.3297, 0.9977, 0.014], ["C", 0.1672, 0.1655, 0.0142], ["C", 0.3344, 0.5016, 0.0138], ["C", 0.4988, 0.8326, 0.015], ["C", 0.4982, 0.3372, 0.0102], ["C", 0.6693, 0.6685, 0.0123], ["C", 0.8315, 0.9995, 0.0124], ["C", 0.6655, 0.1663, 0.0141], ["C", 0.835, 0.5002, 0.0133], ["C", 0.998, 0.833, 0.0127], ["C", 0.9988, 0.3308, 0.0131], ["Si", 0.167, 0.6668, 0.055], ["Si", 0.3314, 0.9989, 0.0549], ["Si", 0.1663, 0.1657, 0.0547], ["Si", 0.334, 0.5007, 0.0547], ["Si", 0.4996, 0.8327, 0.0554], ["Si", 0.4989, 0.3346, 0.0545], ["Si", 0.6674, 0.6675, 0.054], ["Si", 0.8334, 0.9998, 0.054], ["Si", 0.6671, 0.1664, 0.0557], ["Si", 0.8343, 0.5008, 0.0553], ["Si", 0.9993, 0.8337, 0.054], ["Si", 0.9998, 0.3324, 0.0545], ["C", 0.1667, 0.5, 0.0684], ["C", 0.3333, 0.8333, 0.0684], ["C", 0.1667, 1.0, 0.0684], ["C", 0.3333, 0.3333, 0.0684], ["C", 0.5, 0.6667, 0.0684], ["C", 0.5, 0.1667, 0.0684], ["C", 0.6667, 0.5, 0.0684], ["C", 0.8333, 0.8333, 0.0684], ["C", 0.6667, 1.0, 0.0684], ["C", 0.8333, 0.3333, 0.0684], ["C", 0.0, 0.6667, 0.0684], ["C", 0.0, 0.1667, 0.0684], ["Si", 0.1667, 0.5, 0.1096], ["Si", 0.3333, 0.8333, 0.1096], ["Si", 0.1667, 1.0, 0.1096], ["Si", 0.3333, 0.3333, 0.1096], ["Si", 0.5, 0.6667, 0.1096], ["Si", 0.5, 0.1667, 0.1096], ["Si", 0.6667, 0.5, 0.1096], ["Si", 0.8333, 0.8333, 0.1096], ["Si", 0.6667, 1.0, 0.1096], ["Si", 0.8333, 0.3333, 0.1096], ["Si", 0.0, 0.6667, 0.1096], ["Si", 0.0, 0.1667, 0.1096], ["C", 0.1667, 0.6667, 0.1233], ["C", 0.3333, 0.0, 0.1233], ["C", 0.1667, 0.1667, 0.1233], ["C", 0.3333, 0.5, 0.1233], ["C", 0.5, 0.8333, 0.1233], ["C", 0.5, 0.3333, 0.1233], ["C", 0.6667, 0.6667, 0.1233], ["C", 0.8333, 0.0, 0.1233], ["C", 0.6667, 0.1667, 0.1233], ["C", 0.8333, 0.5, 0.1233], ["C", 0.0, 0.8333, 0.1233], ["C", 0.0, 0.3333, 0.1233], ["Si", 0.1667, 0.6667, 0.1643], ["Si", 0.3333, 0.0, 0.1643], ["Si", 0.1667, 0.1667, 0.1643], ["Si", 0.3333, 0.5, 0.1643], ["Si", 0.5, 0.8333, 0.1643], ["Si", 0.5, 0.3333, 0.1643], ["Si", 0.6667, 0.6667, 0.1643], ["Si", 0.8333, 0.0, 0.1643], ["Si", 0.6667, 0.1667, 0.1643], ["Si", 0.8333, 0.5, 0.1643], ["Si", 0.0, 0.8333, 0.1643], ["Si", 0.0, 0.3333, 0.1643], ["C", 1.0, 0.5, 0.1779], ["C", 0.1667, 0.8333, 0.1779], ["C", 0.0, 0.0, 0.1779], ["C", 0.1667, 0.3333, 0.1779], ["C", 0.3333, 0.6667, 0.1779], ["C", 0.3333, 0.1667, 0.1779], ["C", 0.5, 0.5, 0.1779], ["C", 0.6667, 0.8333, 0.1779], ["C", 0.5, 1.0, 0.1779], ["C", 0.6667, 0.3333, 0.1779], ["C", 0.8333, 0.6667, 0.1779], ["C", 0.8333, 0.1667, 0.1779], ["Si", 1.0, 0.5, 0.2191], ["Si", 0.1667, 0.8333, 0.2191], ["Si", 0.0, 0.0, 0.2191], ["Si", 0.1667, 0.3333, 0.2191], ["Si", 0.3333, 0.6667, 0.2191], ["Si", 0.3333, 0.1667, 0.2191], ["Si", 0.5, 0.5, 0.2191], ["Si", 0.6667, 0.8333, 0.2191], ["Si", 0.5, 1.0, 0.2191], ["Si", 0.6667, 0.3333, 0.2191], ["Si", 0.8333, 0.6667, 0.2191], ["Si", 0.8333, 0.1667, 0.2191], ["C", 0.1667, 0.6667, 0.2328], ["C", 0.3333, 0.0, 0.2328], ["C", 0.1667, 0.1667, 0.2328], ["C", 0.3333, 0.5, 0.2328], ["C", 0.5, 0.8333, 0.2328], ["C", 0.5, 0.3333, 0.2328], ["C", 0.6667, 0.6667, 0.2328], ["C", 0.8333, 0.0, 0.2328], ["C", 0.6667, 0.1667, 0.2328], ["C", 0.8333, 0.5, 0.2328], ["C", 0.0, 0.8333, 0.2328], ["C", 0.0, 0.3333, 0.2328], ["H", 0.1667, 0.6667, 0.2561], ["H", 0.3333, 0.0, 0.2561], ["H", 0.1667, 0.1667, 0.2561], ["H", 0.3333, 0.5, 0.2561], ["H", 0.5, 0.8333, 0.2561], ["H", 0.5, 0.3333, 0.2561], ["H", 0.6667, 0.6667, 0.2561], ["H", 0.8333, 0.0, 0.2561], ["H", 0.6667, 0.1667, 0.2561], ["H", 0.8333, 0.5, 0.2561], ["H", 0.0, 0.8333, 0.2561], ["H", 0.0, 0.3333, 0.2561], ["O", 0.2209, 0.8571, 0.6861], ["O", 0.3086, 0.991, 0.7978], ["Sc", 0.4823, 0.6316, 0.718], ["O", 0.9785, 0.7517, 0.8979], ["Sc", 0.3278, 0.977, 0.9407], ["O", 0.5066, 0.1866, 0.6798], ["O", 0.3824, 0.2637, 0.7962], ["Sc", 0.5174, 0.3883, 0.8327], ["O", 0.6588, 0.3382, 0.6328], ["O", 0.6247, 0.6326, 0.7461], ["Sc", 0.3714, 0.874, 0.8209], ["O", 0.039, 0.5682, 0.6934], ["O", 0.3523, 0.5578, 0.9187], ["O", 0.1636, 0.3421, 0.6326], ["Sc", 0.4842, 0.6557, 0.8212], ["O", 0.5614, 0.1098, 0.7512], ["O", 0.0467, 0.9733, 0.7987], ["O", 0.3328, 0.6352, 0.6868], ["O", 0.1767, 0.332, 0.9657], ["Sc", 0.8967, 0.1741, 0.7156], ["Sc", 0.6392, 0.2655, 0.7183], ["O", 0.2381, 0.806, 0.9062], ["O", 0.5379, 0.8119, 0.9177], ["O", 0.0007, 0.4039, 0.7992], ["Sc", 0.4864, 0.4494, 0.7685], ["O", 0.5109, 0.0092, 0.8531], ["Sc", 0.1543, 0.4376, 0.7666], ["O", 0.3076, 0.2451, 0.8532], ["O", 0.2007, 0.112, 0.7417], ["Sc", 0.6754, 0.1747, 0.6538], ["O", 0.1589, 0.8158, 0.964], ["Si", 0.9458, 0.5133, 0.7265], ["O", 0.2146, 0.1211, 0.6829], ["O", 0.7867, 0.4901, 0.7103], ["Sc", 0.09, 0.8084, 0.7776], ["O", 0.4544, 0.792, 0.7341], ["Sc", 0.1667, 0.173, 0.936], ["O", 0.0141, 0.4872, 0.9099], ["O", 0.3253, 0.6473, 0.6318], ["Sc", 0.2554, 0.2909, 0.716], ["O", 0.5048, 0.5028, 0.6302], ["O", 0.841, 0.2447, 0.8778], ["O", 0.8049, 0.1553, 0.9635], ["Sc", 0.2615, 0.7395, 0.7162], ["O", 0.0137, 0.0217, 0.9632], ["Sc", 0.6781, 0.2148, 0.8513], ["O", 0.0972, 0.3165, 0.6901], ["Sc", 0.5934, 0.9439, 0.76], ["O", 0.9117, 0.5975, 0.7568], ["Sc", 0.3141, 0.4191, 0.8819], ["Si", 0.4763, 0.6756, 0.9433], ["Sc", 0.8231, 0.8485, 0.6622], ["O", 0.4779, 0.5352, 0.8561], ["O", 0.4982, 0.0474, 0.9123], ["O", 0.0658, 0.2465, 0.7468], ["Sc", 0.9891, 0.6513, 0.9346], ["O", 0.5771, 0.3059, 0.8678], ["O", 0.1486, 0.7146, 0.8093], ["Sc", 0.484, 0.3431, 0.6586], ["O", 0.5032, 0.5506, 0.9619], ["O", 0.1174, 0.5686, 0.7419], ["Sc", 0.8355, 0.4051, 0.7832], ["O", 0.6563, 0.8188, 0.6327], ["O", 0.338, 0.1808, 0.6309], ["O", 0.3497, 0.7153, 0.8498], ["O", 0.9589, 0.8574, 0.7441], ["O", 0.3353, 0.4642, 0.7441], ["Sc", 0.4264, 0.8521, 0.8855], ["Sc", 0.017, 0.6945, 0.6599], ["O", 0.2939, 0.5257, 0.8021], ["Si", 0.1402, 0.8716, 0.8904], ["O", 0.4221, 0.4423, 0.6867], ["O", 0.9872, 0.9929, 0.6315], ["O", 0.3197, 0.1448, 0.9638], ["O", 0.6512, 0.7199, 0.6881], ["O", 0.6292, 0.825, 0.9642], ["Sc", 0.325, 0.016, 0.6579], ["O", 0.7427, 0.1838, 0.6933], ["Sc", 0.7965, 0.6805, 0.7236], ["O", 0.6909, 0.3277, 0.8144], ["Sc", 0.3856, 0.1705, 0.8849], ["O", 0.0187, 0.5112, 0.9651], ["O", 0.1952, 0.0159, 0.9122], ["Sc", 0.1207, 0.9428, 0.7123], ["O", 0.838, 0.1702, 0.6325], ["Sc", 0.6429, 0.014, 0.9382], ["O", 0.7996, 0.0213, 0.7494], ["O", 0.1692, 0.8463, 0.6312], ["Sc", 0.9922, 0.0404, 0.7628], ["Sc", 0.2246, 0.0871, 0.822], ["O", 0.9094, 0.0309, 0.6869], ["O", 0.3385, 0.668, 0.9648], ["Sc", 0.1573, 0.4738, 0.9391], ["Sc", 0.378, 0.1167, 0.7614], ["O", 0.4937, 0.9957, 0.9672], ["O", 0.2278, 0.8805, 0.7434], ["O", 0.0793, 0.2873, 0.9113], ["O", 0.016, 0.5226, 0.6341], ["Si", 0.0007, 0.3537, 0.8893], ["O", 0.4922, 0.3108, 0.7391], ["O", 0.9407, 0.7852, 0.688], ["O", 0.5867, 0.5571, 0.8047], ["O", 0.8464, 0.6491, 0.9628], ["Sc", 0.1544, 0.5473, 0.8278], ["Sc", 0.4875, 0.6471, 0.6564], ["O", 0.1243, 0.4207, 0.8637], ["O", 0.8598, 0.3429, 0.7402], ["O", 0.849, 0.686, 0.6335], ["O", 0.3466, 0.2945, 0.9102], ["Sc", 0.0731, 0.1611, 0.6601], ["Sc", 0.1533, 0.4911, 0.6635], ["O", 0.5237, 0.8502, 0.7998], ["O", 0.4924, 0.0083, 0.6333], ["O", 0.2136, 0.9505, 0.8597]]}, "structure_after_r2scan": {"lattice_angstrom": [[9.228, 5.328, 0.0], [-9.228, 5.328, 0.0], [0.0, 0.0, 45.967]], "sites_fractional": [["Si", 0.0033, 0.5023, 0.5976], ["Si", 0.1675, 0.8356, 0.5955], ["Si", 0.9977, 0.9964, 0.5955], ["Si", 0.167, 0.3337, 0.5964], ["Si", 0.3303, 0.6639, 0.5959], ["Si", 0.3348, 0.1694, 0.5956], ["Si", 0.5012, 0.5011, 0.5952], ["Si", 0.668, 0.8343, 0.5962], ["Si", 0.4992, 0.9997, 0.5965], ["Si", 0.6686, 0.3353, 0.5964], ["Si", 0.8374, 0.6686, 0.5976], ["Si", 0.8369, 0.1677, 0.5964], ["C", 0.1669, 0.6681, 0.5825], ["C", 0.3346, 0.002, 0.5826], ["C", 0.1661, 0.1662, 0.583], ["C", 0.3335, 0.4991, 0.5822], ["C", 0.4995, 0.8329, 0.5833], ["C", 0.5019, 0.3349, 0.5823], ["C", 0.6697, 0.6678, 0.583], ["C", 0.8333, 0.0001, 0.5823], ["C", 0.6675, 0.167, 0.5832], ["C", 0.8357, 0.5012, 0.5837], ["C", 0.0005, 0.8327, 0.582], ["C", 0.002, 0.3358, 0.5829], ["Si", 0.1663, 0.6666, 0.5416], ["Si", 0.3335, 0.0003, 0.5415], ["Si", 0.1664, 0.1665, 0.5416], ["Si", 0.333, 0.4995, 0.5414], ["Si", 0.4998, 0.8333, 0.5418], ["Si", 0.5004, 0.3336, 0.5413], ["Si", 0.6677, 0.6669, 0.5417], ["Si", 0.833, 0.9998, 0.5414], ["Si", 0.6668, 0.1666, 0.5418], ["Si", 0.834, 0.5004, 0.542], ["Si", 0.9997, 0.8328, 0.5414], ["Si", 0.0003, 0.3341, 0.5418], ["C", 0.1667, 0.5, 0.5278], ["C", 0.3333, 0.8333, 0.5278], ["C", 0.1667, 1.0, 0.5278], ["C", 0.3333, 0.3333, 0.5278], ["C", 0.5, 0.6667, 0.5278], ["C", 0.5, 0.1667, 0.5278], ["C", 0.6667, 0.5, 0.5278], ["C", 0.8333, 0.8333, 0.5278], ["C", 0.6667, 1.0, 0.5278], ["C", 0.8333, 0.3333, 0.5278], ["C", 0.0, 0.6667, 0.5278], ["C", 0.0, 0.1667, 0.5278], ["Si", 0.1667, 0.5, 0.4866], ["Si", 0.3333, 0.8333, 0.4866], ["Si", 0.1667, 1.0, 0.4866], ["Si", 0.3333, 0.3333, 0.4866], ["Si", 0.5, 0.6667, 0.4866], ["Si", 0.5, 0.1667, 0.4866], ["Si", 0.6667, 0.5, 0.4866], ["Si", 0.8333, 0.8333, 0.4866], ["Si", 0.6667, 1.0, 0.4866], ["Si", 0.8333, 0.3333, 0.4866], ["Si", 0.0, 0.6667, 0.4866], ["Si", 0.0, 0.1667, 0.4866], ["C", 0.1667, 0.6667, 0.4729], ["C", 0.3333, 0.0, 0.4729], ["C", 0.1667, 0.1667, 0.4729], ["C", 0.3333, 0.5, 0.4729], ["C", 0.5, 0.8333, 0.4729], ["C", 0.5, 0.3333, 0.4729], ["C", 0.6667, 0.6667, 0.4729], ["C", 0.8333, 0.0, 0.4729], ["C", 0.6667, 0.1667, 0.4729], ["C", 0.8333, 0.5, 0.4729], ["C", 0.0, 0.8333, 0.4729], ["C", 0.0, 0.3333, 0.4729], ["Si", 0.1667, 0.6667, 0.4318], ["Si", 0.3333, 0.0, 0.4318], ["Si", 0.1667, 0.1667, 0.4318], ["Si", 0.3333, 0.5, 0.4318], ["Si", 0.5, 0.8333, 0.4318], ["Si", 0.5, 0.3333, 0.4318], ["Si", 0.6667, 0.6667, 0.4318], ["Si", 0.8333, 0.0, 0.4318], ["Si", 0.6667, 0.1667, 0.4318], ["Si", 0.8333, 0.5, 0.4318], ["Si", 0.0, 0.8333, 0.4318], ["Si", 0.0, 0.3333, 0.4318], ["C", 1.0, 0.5, 0.4183], ["C", 0.1667, 0.8333, 0.4183], ["C", 0.0, 0.0, 0.4183], ["C", 0.1667, 0.3333, 0.4183], ["C", 0.3333, 0.6667, 0.4183], ["C", 0.3333, 0.1667, 0.4183], ["C", 0.5, 0.5, 0.4183], ["C", 0.6667, 0.8333, 0.4183], ["C", 0.5, 1.0, 0.4183], ["C", 0.6667, 0.3333, 0.4183], ["C", 0.8333, 0.6667, 0.4183], ["C", 0.8333, 0.1667, 0.4183], ["Si", 1.0, 0.5, 0.3771], ["Si", 0.1667, 0.8333, 0.3771], ["Si", 0.0, 0.0, 0.3771], ["Si", 0.1667, 0.3333, 0.3771], ["Si", 0.3333, 0.6667, 0.3771], ["Si", 0.3333, 0.1667, 0.3771], ["Si", 0.5, 0.5, 0.3771], ["Si", 0.6667, 0.8333, 0.3771], ["Si", 0.5, 1.0, 0.3771], ["Si", 0.6667, 0.3333, 0.3771], ["Si", 0.8333, 0.6667, 0.3771], ["Si", 0.8333, 0.1667, 0.3771], ["C", 0.1667, 0.6667, 0.3634], ["C", 0.3333, 0.0, 0.3634], ["C", 0.1667, 0.1667, 0.3634], ["C", 0.3333, 0.5, 0.3634], ["C", 0.5, 0.8333, 0.3634], ["C", 0.5, 0.3333, 0.3634], ["C", 0.6667, 0.6667, 0.3634], ["C", 0.8333, 0.0, 0.3634], ["C", 0.6667, 0.1667, 0.3634], ["C", 0.8333, 0.5, 0.3634], ["C", 0.0, 0.8333, 0.3634], ["C", 0.0, 0.3333, 0.3634], ["H", 0.1667, 0.6667, 0.3401], ["H", 0.3333, 0.0, 0.3401], ["H", 0.1667, 0.1667, 0.3401], ["H", 0.3333, 0.5, 0.3401], ["H", 0.5, 0.8333, 0.3401], ["H", 0.5, 0.3333, 0.3401], ["H", 0.6667, 0.6667, 0.3401], ["H", 0.8333, 0.0, 0.3401], ["H", 0.6667, 0.1667, 0.3401], ["H", 0.8333, 0.5, 0.3401], ["H", 0.0, 0.8333, 0.3401], ["H", 0.0, 0.3333, 0.3401], ["Si", 0.0028, 0.4987, 0.0003], ["Si", 0.1599, 0.8275, 0.9999], ["Si", 0.9993, 0.0011, 0.9979], ["Si", 0.1677, 0.331, 0.001], ["Si", 0.3325, 0.6677, 0.0011], ["Si", 0.3278, 0.1604, 0.9991], ["Si", 0.5003, 0.5117, 0.9969], ["Si", 0.6625, 0.8326, 0.9994], ["Si", 0.4955, 0.9963, 0.0024], ["Si", 0.6657, 0.3333, 0.0067], ["Si", 0.8334, 0.6655, 0.9978], ["Si", 0.8303, 0.1643, 0.9981], ["C", 0.1658, 0.6657, 0.0143], ["C", 0.3289, 0.9966, 0.0139], ["C", 0.1664, 0.165, 0.014], ["C", 0.3334, 0.5009, 0.0138], ["C", 0.4985, 0.8323, 0.0149], ["C", 0.4975, 0.3364, 0.0103], ["C", 0.6681, 0.6677, 0.0124], ["C", 0.8308, 0.999, 0.0124], ["C", 0.6645, 0.1657, 0.0141], ["C", 0.8342, 0.4994, 0.0134], ["C", 0.9967, 0.8323, 0.0128], ["C", 0.9979, 0.33, 0.013], ["Si", 0.167, 0.6666, 0.0549], ["Si", 0.3312, 0.9985, 0.0548], ["Si", 0.1661, 0.1655, 0.0546], ["Si", 0.3339, 0.5006, 0.0546], ["Si", 0.4994, 0.8326, 0.0552], ["Si", 0.4989, 0.3343, 0.0546], ["Si", 0.6673, 0.6675, 0.0539], ["Si", 0.8333, 0.9996, 0.0538], ["Si", 0.667, 0.1663, 0.0556], ["Si", 0.8342, 0.5005, 0.0552], ["Si", 0.9989, 0.8335, 0.054], ["Si", 0.9996, 0.3321, 0.0543], ["C", 0.1667, 0.5, 0.0684], ["C", 0.3333, 0.8333, 0.0684], ["C", 0.1667, 1.0, 0.0684], ["C", 0.3333, 0.3333, 0.0684], ["C", 0.5, 0.6667, 0.0684], ["C", 0.5, 0.1667, 0.0684], ["C", 0.6667, 0.5, 0.0684], ["C", 0.8333, 0.8333, 0.0684], ["C", 0.6667, 1.0, 0.0684], ["C", 0.8333, 0.3333, 0.0684], ["C", 0.0, 0.6667, 0.0684], ["C", 0.0, 0.1667, 0.0684], ["Si", 0.1667, 0.5, 0.1096], ["Si", 0.3333, 0.8333, 0.1096], ["Si", 0.1667, 1.0, 0.1096], ["Si", 0.3333, 0.3333, 0.1096], ["Si", 0.5, 0.6667, 0.1096], ["Si", 0.5, 0.1667, 0.1096], ["Si", 0.6667, 0.5, 0.1096], ["Si", 0.8333, 0.8333, 0.1096], ["Si", 0.6667, 1.0, 0.1096], ["Si", 0.8333, 0.3333, 0.1096], ["Si", 0.0, 0.6667, 0.1096], ["Si", 0.0, 0.1667, 0.1096], ["C", 0.1667, 0.6667, 0.1233], ["C", 0.3333, 0.0, 0.1233], ["C", 0.1667, 0.1667, 0.1233], ["C", 0.3333, 0.5, 0.1233], ["C", 0.5, 0.8333, 0.1233], ["C", 0.5, 0.3333, 0.1233], ["C", 0.6667, 0.6667, 0.1233], ["C", 0.8333, 0.0, 0.1233], ["C", 0.6667, 0.1667, 0.1233], ["C", 0.8333, 0.5, 0.1233], ["C", 0.0, 0.8333, 0.1233], ["C", 0.0, 0.3333, 0.1233], ["Si", 0.1667, 0.6667, 0.1643], ["Si", 0.3333, 0.0, 0.1643], ["Si", 0.1667, 0.1667, 0.1643], ["Si", 0.3333, 0.5, 0.1643], ["Si", 0.5, 0.8333, 0.1643], ["Si", 0.5, 0.3333, 0.1643], ["Si", 0.6667, 0.6667, 0.1643], ["Si", 0.8333, 0.0, 0.1643], ["Si", 0.6667, 0.1667, 0.1643], ["Si", 0.8333, 0.5, 0.1643], ["Si", 0.0, 0.8333, 0.1643], ["Si", 0.0, 0.3333, 0.1643], ["C", 1.0, 0.5, 0.1779], ["C", 0.1667, 0.8333, 0.1779], ["C", 0.0, 0.0, 0.1779], ["C", 0.1667, 0.3333, 0.1779], ["C", 0.3333, 0.6667, 0.1779], ["C", 0.3333, 0.1667, 0.1779], ["C", 0.5, 0.5, 0.1779], ["C", 0.6667, 0.8333, 0.1779], ["C", 0.5, 1.0, 0.1779], ["C", 0.6667, 0.3333, 0.1779], ["C", 0.8333, 0.6667, 0.1779], ["C", 0.8333, 0.1667, 0.1779], ["Si", 1.0, 0.5, 0.2191], ["Si", 0.1667, 0.8333, 0.2191], ["Si", 0.0, 0.0, 0.2191], ["Si", 0.1667, 0.3333, 0.2191], ["Si", 0.3333, 0.6667, 0.2191], ["Si", 0.3333, 0.1667, 0.2191], ["Si", 0.5, 0.5, 0.2191], ["Si", 0.6667, 0.8333, 0.2191], ["Si", 0.5, 1.0, 0.2191], ["Si", 0.6667, 0.3333, 0.2191], ["Si", 0.8333, 0.6667, 0.2191], ["Si", 0.8333, 0.1667, 0.2191], ["C", 0.1667, 0.6667, 0.2328], ["C", 0.3333, 0.0, 0.2328], ["C", 0.1667, 0.1667, 0.2328], ["C", 0.3333, 0.5, 0.2328], ["C", 0.5, 0.8333, 0.2328], ["C", 0.5, 0.3333, 0.2328], ["C", 0.6667, 0.6667, 0.2328], ["C", 0.8333, 0.0, 0.2328], ["C", 0.6667, 0.1667, 0.2328], ["C", 0.8333, 0.5, 0.2328], ["C", 0.0, 0.8333, 0.2328], ["C", 0.0, 0.3333, 0.2328], ["H", 0.1667, 0.6667, 0.2561], ["H", 0.3333, 0.0, 0.2561], ["H", 0.1667, 0.1667, 0.2561], ["H", 0.3333, 0.5, 0.2561], ["H", 0.5, 0.8333, 0.2561], ["H", 0.5, 0.3333, 0.2561], ["H", 0.6667, 0.6667, 0.2561], ["H", 0.8333, 0.0, 0.2561], ["H", 0.6667, 0.1667, 0.2561], ["H", 0.8333, 0.5, 0.2561], ["H", 0.0, 0.8333, 0.2561], ["H", 0.0, 0.3333, 0.2561], ["O", 0.2378, 0.8439, 0.6861], ["O", 0.3091, 0.977, 0.7981], ["Sc", 0.4887, 0.5963, 0.7162], ["O", 0.9761, 0.7472, 0.8985], ["Sc", 0.3247, 0.9712, 0.9414], ["O", 0.5152, 0.1809, 0.6798], ["O", 0.3935, 0.2571, 0.7994], ["Sc", 0.5192, 0.3813, 0.8354], ["O", 0.6633, 0.3329, 0.6324], ["O", 0.6425, 0.6184, 0.7446], ["Sc", 0.3661, 0.8558, 0.822], ["O", 0.0512, 0.5567, 0.6929], ["O", 0.3518, 0.5573, 0.9186], ["O", 0.1633, 0.3314, 0.6324], ["Sc", 0.4757, 0.6405, 0.8227], ["O", 0.5563, 0.0721, 0.7476], ["O", 0.0498, 0.9657, 0.8011], ["O", 0.3374, 0.603, 0.6856], ["O", 0.1765, 0.3313, 0.9657], ["Sc", 0.8979, 0.1493, 0.715], ["Sc", 0.6515, 0.2471, 0.718], ["O", 0.2338, 0.798, 0.9078], ["O", 0.5384, 0.8102, 0.9178], ["O", 0.9966, 0.3853, 0.7961], ["Sc", 0.5161, 0.4474, 0.7706], ["O", 0.5106, 0.9915, 0.8535], ["Sc", 0.1581, 0.4056, 0.7669], ["O", 0.3068, 0.2353, 0.855], ["O", 0.2821, 0.118, 0.7386], ["Sc", 0.6778, 0.1663, 0.6535], ["O", 0.1543, 0.8132, 0.9642], ["Si", 0.9579, 0.4904, 0.7256], ["O", 0.2064, 0.0928, 0.683], ["O", 0.7996, 0.4704, 0.7085], ["Sc", 0.0996, 0.7978, 0.7782], ["O", 0.4558, 0.7541, 0.733], ["Sc", 0.1665, 0.1701, 0.937], ["O", 0.0118, 0.4797, 0.9098], ["O", 0.3228, 0.6472, 0.6313], ["Sc", 0.2551, 0.2647, 0.7159], ["O", 0.5008, 0.5013, 0.6312], ["O", 0.8346, 0.2256, 0.8811], ["O", 0.8033, 0.1547, 0.9633], ["Sc", 0.2665, 0.7113, 0.7157], ["O", 0.0114, 0.0177, 0.9632], ["Sc", 0.6759, 0.1977, 0.8531], ["O", 0.0983, 0.2982, 0.6902], ["Sc", 0.5824, 0.9084, 0.7591], ["O", 0.9284, 0.5825, 0.7544], ["Sc", 0.3069, 0.4075, 0.8827], ["Si", 0.4764, 0.6741, 0.9435], ["Sc", 0.8277, 0.8322, 0.662], ["O", 0.4741, 0.5224, 0.8577], ["O", 0.4924, 0.0418, 0.9121], ["O", 0.0735, 0.2039, 0.7468], ["Sc", 0.9845, 0.6474, 0.9354], ["O", 0.5777, 0.2942, 0.869], ["O", 0.1477, 0.6991, 0.81], ["Sc", 0.4986, 0.3412, 0.658], ["O", 0.5019, 0.5488, 0.962], ["O", 0.1256, 0.5296, 0.7398], ["Sc", 0.8151, 0.3782, 0.7805], ["O", 0.665, 0.8257, 0.6321], ["O", 0.3411, 0.1776, 0.6316], ["O", 0.3434, 0.6981, 0.8508], ["O", 0.9798, 0.8546, 0.7454], ["O", 0.3477, 0.4327, 0.7459], ["Sc", 0.4195, 0.8383, 0.8857], ["Sc", 0.0248, 0.6858, 0.6597], ["O", 0.2885, 0.5051, 0.803], ["Si", 0.1392, 0.865, 0.8913], ["O", 0.4337, 0.4023, 0.6923], ["O", 0.9863, 0.9844, 0.6309], ["O", 0.3191, 0.142, 0.9638], ["O", 0.6471, 0.6983, 0.6849], ["O", 0.6297, 0.8241, 0.9641], ["Sc", 0.3281, 0.0088, 0.6583], ["O", 0.746, 0.1631, 0.6927], ["Sc", 0.8205, 0.6614, 0.7247], ["O", 0.6977, 0.3066, 0.8164], ["Sc", 0.3875, 0.1654, 0.8872], ["O", 0.0172, 0.5092, 0.9651], ["O", 0.1934, 0.011, 0.9124], ["Sc", 0.1475, 0.9292, 0.7146], ["O", 0.8395, 0.1688, 0.6317], ["Sc", 0.6419, 0.013, 0.9378], ["O", 0.7912, 0.9967, 0.7498], ["O", 0.1703, 0.8433, 0.6313], ["Sc", 0.9684, 0.0094, 0.7662], ["Sc", 0.2294, 0.0786, 0.8231], ["O", 0.907, 0.0146, 0.6856], ["O", 0.3383, 0.668, 0.9647], ["Sc", 0.1574, 0.4736, 0.9393], ["Sc", 0.423, 0.1277, 0.7674], ["O", 0.4932, 0.9944, 0.967], ["O", 0.2203, 0.8325, 0.7438], ["O", 0.0832, 0.2848, 0.9118], ["O", 0.0173, 0.5153, 0.6336], ["Si", 0.9962, 0.343, 0.8902], ["O", 0.61, 0.3321, 0.7577], ["O", 0.9517, 0.7747, 0.689], ["O", 0.5927, 0.5539, 0.807], ["O", 0.8417, 0.6465, 0.9631], ["Sc", 0.14, 0.5224, 0.8261], ["Sc", 0.4944, 0.6625, 0.6539], ["O", 0.1122, 0.4038, 0.8633], ["O", 0.8672, 0.319, 0.7387], ["O", 0.854, 0.6793, 0.6334], ["O", 0.3474, 0.2913, 0.9115], ["Sc", 0.0771, 0.1463, 0.6599], ["Sc", 0.1531, 0.474, 0.6626], ["O", 0.5133, 0.8283, 0.8], ["O", 0.4952, 0.0048, 0.6327], ["O", 0.2166, 0.9384, 0.8605]]}, "definitions": "The barrier for holes is the channel's valence edge less the insulator's, and that for electrons is the insulator's conduction edge less the channel's. By our own rule, the glass's valence edge passes over one filled level for every 20 anions, which in oxides usually puts it 0.2 to 0.7 eV under the highest, and with nitrogen can put it further. Its conduction edge passes over up to as many empty levels that are spread over fewer than ten atoms.", "run_times": ["r²SCAN and HSE06 on the channel's crystal (8 atoms): 8 s on 16 vCPUs (Intel Xeon).", "melt, quench and vibrations of the glass with PET-MAD, 6 runs (107 atoms): 1,843 to 2,151 s each on 4 vCPUs (AMD EPYC).", "r²SCAN relaxation of the glass in the DFT code, 6 runs (107 atoms): 164 to 900 s each on 16 vCPUs (AMD EPYC, Intel Xeon).", "levels of the glass in the DFT code, once with HSE06 and twice with dielectric-dependent PBE0, 6 runs (107 atoms): 231 to 603 s each on 16 vCPUs (AMD EPYC, Intel Xeon).", "melt and quench of the insulator on the channel with PET-MAD, 10 runs (282 atoms): 779 to 1,860 s each on 16 vCPUs (AMD EPYC, Intel Xeon).", "r²SCAN relaxation of the stack in the DFT code, 10 runs (378 atoms): 153 to 546 s each on 16 vCPUs (AMD EPYC, Intel Xeon)."]}